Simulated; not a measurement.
{"formula": "LaCoAl2", "space_group": "Cmcm", "property": "electric field gradients and quadrupole couplings", "method": {"name": "r²SCAN", "program": "dft", "known_error": "In our tests on 74 crystals, 83 quadrupole couplings of various elements lay typically 10% from the measured ones, and within 25% four times in five, though small ones can be far off."}, "notes": ["The gradients are for atoms at rest. Vzz is the tensor's principal value of largest size. A coupling is the size of eQVzz/h, for the isotope's tabulated quadrupole moment Q (Stone, IAEA, INDC(NDS)-0833, 2021).", "The remaining notes are on the crystal's structure and ground state.", "r²SCAN puts the magnetic metals Cr, Fe and Co too low in energy beside many of their compounds, so one that has been made can seem unstable, most of all where that element is among its competing phases."], "caution": "Some of these results are doubtful; see the notes after them.", "values": {"sites": {"La": {"Vzz_1e21_V_per_m2": -10.4, "asymmetry": 0.29, "isotope": "139La", "quadrupole_coupling_size_MHz": 51.9, "highest_NQR_line_MHz": 11.0}, "Co": {"Vzz_1e21_V_per_m2": 10.1, "asymmetry": 0.14, "isotope": "59Co", "quadrupole_coupling_size_MHz": 103, "highest_NQR_line_MHz": 22.0}, "Al": {"Vzz_1e21_V_per_m2": 2.33, "asymmetry": 0.28, "Vzz_axis": "at 76° to its shortest bond (to Co)", "isotope": "27Al", "quadrupole_coupling_size_MHz": 8.25, "highest_NQR_line_MHz": 2.44}}}, "structure": {"cell": {"a": 4.217, "b": 10.159, "c": 7.096}, "sites": [["La", "4c", 0, 0.0427, 0.25], ["Co", "4c", 0, 0.7997, 0.25], ["Al", "8f", 0, 0.3239, 0.0568]], "relaxed_in": "r²SCAN", "starting_structure": "a calculated one from the Alexandria database"}, "ground_state": {"method": "r²SCAN", "program": "dft", "energy_above_hull_meV_per_atom": 63, "magnetic_order": "none"}, "notes_on_the_results": {"notes": ["By Löwdin's projections, Al's p orbital along the axis of Vzz holds 0.72 electrons, and the two across it 0.78 each on average. These counts move charge from anions to cations, so they compare only between sites with like neighbours, and to about 0.03 electron. In our tests an imbalance of under 0.2 electron followed the gradient poorly.", "At La and Co, a coarser mesh of k-points may change the gradient by up to a quarter, or by 0.04 × 10²¹ V/m² where it is small."]}, "run_times": {"this_property": ["r²SCAN single point with electric field gradients, 2 runs (8 atoms): 18 s (1,344 k-points) and 30 s (2,700 k-points) on 16 vCPUs (Intel Xeon).", "r²SCAN single point (8 atoms, 576 k-points): 53 s on 4 vCPUs (Intel Xeon).", "Together these used 16 vCPU-minutes."]}}